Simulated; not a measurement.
{"formula": "VCo5Pt6", "space_group": "Immm", "property": "band gap", "method": {"name": "HSE06, without phonons or spin–orbit coupling", "program": "dft", "known_error": "In our tests HSE06 closed several narrow gaps, of up to 0.3 eV, and an optical one of 0.75 eV. A zero can also be false where the real crystal has a lower symmetry."}, "notes": ["The remaining notes are on the crystal's structure and ground state.", "r²SCAN puts the magnetic metals Cr, Fe and Co too low in energy beside many of their compounds, so one that has been made can seem unstable, most of all where that element is among its competing phases.", "r²SCAN can give a metal moments that are too large, or that the real one lacks, and can choose the wrong order."], "structure": {"cell": {"a": 3.793, "b": 7.49, "c": 11.426}, "sites": [["V", "2a", 0, 0, 0], ["Co", "2d", 0.5, 0, 0.5], ["Co", "4i", 0, 0, 0.3364], ["Co", "4j", 0.5, 0, 0.1666], ["Pt", "4h", 0, 0.2529, 0.5], ["Pt", "8l", 0, 0.2486, 0.1673]], "relaxed_in": "r²SCAN", "starting_structure": "a calculated one from the Alexandria database"}, "values": {"band_gap_eV": 0.0}, "ground_state": {"method": "r²SCAN", "program": "dft", "energy_above_hull_meV_per_atom": 16, "band_gap_eV": 0.0, "band_gap_with_spin_orbit_eV": 0.0, "magnetic_order": "ferrimagnetic"}, "notes_on_the_results": {"notes": ["Neither spin has a gap at the Fermi level in HSE06."]}, "run_times": {"this_property": ["HSE06 single point with band energies (12 atoms, 128 k-points, bands at 10 k-points, spin-polarised): 3.0 min on 16 vCPUs (AMD EPYC).", "HSE06 single point (12 atoms, 128 k-points, spin-polarised): 87 s on 16 vCPUs (AMD EPYC).", "Together these used 72 vCPU-minutes."]}}